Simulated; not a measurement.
{"formula": "Cu5ZnGa2", "space_group": "I4/mmm", "property": "plasma frequency and Fermi velocity", "method": {"name": "r²SCAN", "program": "The DFT code and BoltzTraP2 26.3.1", "known_error": "In our tests on 28 metals, its plasma frequencies missed the measured ones by 13% in the median and were mostly too high, most of all in the magnets Fe and FeSn, at 1.7 and 2.6 times the measured."}, "notes": ["BoltzTraP2 interpolated the bands from 1223 irreducible k-points. The sums over the Fermi surface are at 300 K, without spin–orbit coupling. The plasma frequency is Drude's, unscreened. All electrons are taken to have one mean free path λ, which isn't calculated. Correlations that make electrons heavier are left out."], "structure": {"cell": {"a": 3.939, "c": 12.913}, "sites": [["Cu", "2a", 0, 0, 0], ["Cu", "8g", 0, 0.5, 0.1223], ["Zn", "2b", 0, 0, 0.5], ["Ga", "4e", 0, 0, 0.2478]], "relaxed_in": "r²SCAN", "starting_structure": "a calculated one from the Alexandria database"}, "values": {"plasma_frequency_eV": 8.06, "rms_fermi_velocity_1e5_m_per_s": 11.8, "resistivity_times_mean_free_path_1e-16_ohm_m2": 9.17, "lowest_plasma_frequency_eV": 7.5, "highest_plasma_frequency_eV": 8.32, "resistivity_times_mean_free_path_along_best_axis_1e-16_ohm_m2": 8.57, "resistivity_times_mean_free_path_along_worst_axis_1e-16_ohm_m2": 10.7}, "ground_state": {"method": "r²SCAN", "program": "dft", "energy_above_hull_meV_per_atom": 61, "magnetic_order": "none"}, "notes_on_the_results": {"notes": ["The plasma frequency is 8.32 eV in the ab plane and 7.50 along c, with a root mean square of 8.06. On their own k-mesh, these sums have 0.22 states per eV and atom at the Fermi level.", "The resistivity times λ is 8.57 × 10⁻¹⁶ Ω m² in the ab plane and 10.7 along c, with a harmonic mean of 9.17.", "The remaining notes are on the crystal's structure and ground state.", "Another structure of this formula, one from Alexandria in space group I4/mmm too but with its atoms arranged differently, lies 25 meV per atom below the crystal."]}, "run_times": {"this_property": ["r²SCAN single point with band energies, 2 runs (8 atoms, 512 k-points): 7 s (bands at 87 k-points) and 25 s (bands at 210 k-points) on 4 vCPUs.", "r²SCAN single point with band energies, 5 runs (8 atoms, 512 k-points): from 10 s (bands at 320 k-points) to 20 s (bands at 1,223 k-points) on 16 vCPUs (Intel Xeon), summing to 73 s.", "BoltzTraP2, band interpolation and Boltzmann transport, 4 runs (8 atoms, 5 bands): from 12 s (210 irreducible k-points) to 20 s (1,223 irreducible k-points) on 4 vCPUs (AMD EPYC), summing to 57 s.", "Together these used 25 vCPU-minutes."]}}